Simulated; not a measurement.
{"formula": "CaAlF5", "space_group": "C2/c", "property": "point defect", "of": {"defect": "interstitial Ca"}, "method": {"name": "r²SCAN supercell at one k-point, searched from several starting structures in PBEsol, relaxed in VASP, given its energies by single points in our DFT code, corrected for its size, and set against HSE06's band edges", "program": "VASP 6.6.1 for the supercells' structures, with our DFT code for their energies, our DFT code for the band edges and the permittivity, and pydefect 0.10.1 for the correction", "known_error": "This sort of defect wasn't checked systematically, but donors' levels deeper than 0.1 eV were 0.4 eV from measured ones on average, and anion vacancies' 0.6 eV; formation energies were 0.5 eV off for Schottky and Frenkel pairs, nearly all in halides, and a like calculation of neutral oxygen vacancies was 0.8 eV off. All those tests but the oxygen vacancies' had VASP's energies for the supercells, and not our DFT code's. The cells weren't relaxed again in our DFT code, which would usually change the energies only slightly. A capture's relaxation and emission peak are more sensitive to that."}, "notes": ["Charges from +2 to 0 were calculated, in a supercell of 70 atoms whose images lie 9.7 Å apart. There, at one mean-value k-point, away from Γ, VASP relaxed seven defect structures with PBEsol, and then, with r²SCAN, the best at each charge that the defect held. A relaxation stops, often at its first step in the second functional, once it is predicted to gain under 4 meV more in the first or 8 meV in the second, and that gain is counted. One that runs out of steps may have up to 50 meV left. The size correction (after Kumagai and Oba) uses a static permittivity of 4.4 to 6.6 by axis.", "The remaining notes are on the crystal's structure and ground state.", "The gap of a halide in r²SCAN is typically 25 to 35% too narrow, by our tests."], "caution": "Some of these results are doubtful; see the notes after them.", "values": {"host_band_gap_eV": 9.63, "stable_charges": [2, 1, 0], "further_charges_may_be_stable": true, "transition_levels": [{"charges": "+2/+1", "above_valence_band_eV": 7.89, "below_conduction_band_eV": 1.74}, {"charges": "+1/0", "above_valence_band_eV": 8.96, "below_conduction_band_eV": 0.67}], "formation_energy_with_fermi_level_at_valence_band_top_eV": {"+2": -10.05, "+1": -2.15, "0": 6.81}, "formation_energy_with_fermi_level_in_mid_gap_eV": -0.41, "growth_for_these_energies": {"favours_the_defect": "most", "chemical_potentials_from_elements_at_0_K_eV": {"Ca": -2.42}, "in_equilibrium_with": ["the phases into which the crystal would decompose, in its place", "elemental Al", "solid AlF₃ from the Materials Project", "solid CaF₂ from the Materials Project"]}, "opposite_growth": {"chemical_potentials_from_elements_at_0_K_eV": {"Ca": -10.55}, "in_equilibrium_with": ["the phases into which the crystal would decompose, in its place", "F₂ gas at 1000 K and 1 bar", "solid CaF₂ from the Materials Project"], "adds_to_formation_energy_eV": 8.14}, "unpaired_electrons": {"+2": 0, "+1": 1, "0": 0}, "capture_of_a_carrier": {"charge_before": 1, "captures": "hole", "zero_phonon_line_eV": 7.89, "relaxation_energy_eV": 1.85, "mean_phonon_energy_meV": 45, "huang_rhys_factor": 41.0, "classical_barrier_to_nonradiative_capture_eV": 4.95, "emission_peak_if_radiative_eV": 6.05, "emission_width_at_300_K_eV": 0.81}}, "structure": {"cell": {"a": 8.722, "b": 6.311, "c": 7.324, "beta": 114.95}, "sites": [["Ca", "4e", 0, 0.4553, 0.25], ["Al", "4a", 0, 0, 0], ["F", "4e", 0, 0.0598, 0.25], ["F", "8f", 0.0123, 0.2836, 0.9725], ["F", "8f", 0.2219, 0.0188, 0.6139]], "relaxed_in": "r²SCAN", "starting_structure": "a measured one from the Crystallography Open Database"}, "ground_state": {"method": "r²SCAN", "program": "our DFT code", "energy_above_hull_meV_per_atom": 5, "magnetic_order": "none"}, "notes_on_the_results": {"notes": ["Aligned by the mean electrostatic potential, HSE06's valence-band top lies 1.11 eV below r²SCAN's, and its conduction-band bottom 0.31 eV above r²SCAN's, whose gap is 8.21 eV with the supercell's settings. Unless it is said below, a deep level stays put while those edges move, so its depth changes by that edge's shift.", "The formation energies and levels are from single points in our DFT code with r²SCAN, at the same k-point, on the structures that VASP relaxed: the perfect cell's and the defect's at charges of +2, +1 and 0. The elements' energies are our DFT code's too, as the chemical potentials are. The structures, the spins, the orbitals that decide which states count and the relaxation that follows a capture are VASP's. So are r²SCAN's own gap and band edges above, and the energy by which the perfect crystal traps a carrier, which therefore compares only roughly with the energies here.", "At a charge of +2, it has 7 F at 2.19 to 2.33 Å. At a charge of +1, with one unpaired electron and 46% of the atoms' spin on one Ca, it has 7 F at 2.24 to 2.46 Å. At a charge of 0, it has 7 F at 2.28 to 2.63 Å.", "These energies put the crystal 5 meV per atom above its competing phases of other formulas, which is within the functional's error, so it is taken as level with them, which narrows the chemical potentials' range or fixes them. From its element at 0 K, whatever else that would form, it costs 2.41 eV less.", "At a charge of +1 the defect can capture a hole from the valence-band top, which frees 7.89 eV. The atoms then move, by 5.6 amu^½ Å in mass-weighted distance, and give 1.85 eV to phonons, so the emission peaks at 6.05 eV. Of that relaxation, 0.63 eV is the correction for the cell's size, mostly for the ions' polarisation beyond it. The motion and its forces are only those within the cell. By the forces that set off that motion, the phonons' mean energy is 45 meV, and so the Huang–Rhys factor is 41. That makes the band 0.68 eV wide at half its height in the cold, and 0.81 eV at 300 K. The two states' parabolas cross 4.9 eV up, which is the classical barrier to capture without light. Any error in HSE06's gap passes into these energies. Stiff modes rule the phonons' mean energy, so the Huang–Rhys factor is a lower bound. The hole is taken from its band's edge, though by this method it first traps itself in this crystal, by 1.73 eV, which would lower the zero-phonon line by as much. In our tests in GaN, this method's emission peaks were 0.15 to 0.9 eV too low.", "No run was made at a negative charge, since the search stops where PBEsol shows no level of the defect's own for more electrons, so such a state isn't ruled out.", "F₂ is taken as no richer than at 1000 K and 1 bar, and all else is at 0 K. With the Fermi level less than 5.02 eV above the valence-band top its energy is below zero, so it would form until it had pushed the Fermi level back.", "The size correction reaches 1.8 eV, so the energy at a charge of +2 is less sure. Only its likeliest places were calculated, so a lower one may have been missed. Only the nearest neighbours are listed, so longer bonds may be left out. HSE06 often makes so wide a gap too narrow, by a few tenths of an eV or, in the widest, by over 2 eV, so levels may lie further from one edge or both than is given, and one just inside the true gap may be missed. The edges' error also passes into the formation energies of charged states, and of those with a shallow or localised carrier."]}, "run_times": {"this_property": ["Our DFT code, r²SCAN single point, 5 runs: from 7 s (14 atoms, 60 k-points) to 47 s (70 atoms, 1 k-point) on 4 vCPUs, summing to 2.2 min.", "Our DFT code, HSE06 single point with band energies (14 atoms, 32 k-points, bands at 2 k-points): 44 s on 16 vCPUs (AMD EPYC).", "Our DFT code, r²SCAN single point with band energies (14 atoms, 100 k-points, bands at 4 k-points): 11 s on 4 vCPUs (AMD EPYC).", "Our DFT code, r²SCAN DFPT Γ-point phonons, permittivity and Born charges with their ground state (14 atoms, 60 k-points, further k-points of its own for the field's response): 19 s on 16 vCPUs (AMD EPYC).", "pydefect, finite-size charge corrections, 9 runs: 2 to 3 s each on 4 vCPUs (AMD EPYC), summing to 23 s.", "Its runs, timed or not, include those on the perfect crystal, and any on an element, but not those behind its hull of competing phases."]}}